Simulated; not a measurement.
{"formula": "Y3ReO7", "space_group": "C222_1", "property": "altermagnetism and spin splitting", "method": {"name": "r²SCAN", "program": "dft", "known_error": "Its classing of a given order agreed with a second analysis for all 137 antiferromagnets in our tests, and r²SCAN overstated the largest splitting by 40% in the one metal that we set against photoemission (Yang et al., arXiv:2405.12575)."}, "notes": ["A mean splitting is over a k-mesh with points where symmetry allows no splitting, which in our tests made it typically 5% too low, and can hide most of a small one.", "The remaining notes are on the crystal's structure and ground state.", "The magnetic orders were compared without spin–orbit coupling, which is strong on Re, and can change which is lowest.", "r²SCAN can choose the wrong magnetic order, or give one to a crystal that really has none."], "caution": "The crystal's structure or ground state is in some doubt; see the notes after the results.", "structure": {"cell": {"a": 7.478, "b": 10.467, "c": 7.395}, "sites": [["Y", "4a", 0.0379, 0, 0], ["Y", "8c", 0.2321, 0.2676, 0.7569], ["Re", "4a", 0.502, 0, 0], ["O", "4b", 0, 0.13, 0.25], ["O", "4b", 0, 0.5727, 0.25], ["O", "4b", 0, 0.8631, 0.25], ["O", "8c", 0.1748, 0.3705, 0.038], ["O", "8c", 0.2029, 0.378, 0.4762]], "relaxed_in": "r²SCAN", "starting_structure": "a calculated one from the Materials Cloud three-dimensional crystals database, as copied in the data set Massive Atomic Diversity"}, "values": {"is_altermagnet": true, "largest_spin_moment_within_a_sphere_μB": 0.83, "wave_type": "d", "mean_splitting_in_the_top_1_eV_of_filled_states_eV": 0.012, "mean_splitting_in_the_bottom_1_eV_of_empty_states_eV": 0.003, "largest_splitting_in_those_filled_states_eV": 0.085, "is_clearly_below_other_sorts_of_order": true, "best_other_order_less_best_altermagnet_meV_per_magnetic_atom": 1.5}, "ground_state": {"method": "r²SCAN", "program": "dft", "energy_above_hull_meV_per_atom": 24, "magnetic_order": "antiferromagnetic"}, "notes_on_the_results": {"notes": ["In the calculated order, spins are opposed in all of the Re–Re pairs at 3.70 Å. The real crystal's pattern can be another.", "It is an altermagnet, of d-wave type. No translation or inversion takes one spin's atoms to the other's, but a twofold rotation does. So the two spins' bands are split, with a sign that changes across two surfaces through Γ. Of the orders that were searched, the best that isn't an altermagnet lies 1.5 meV per Re higher. That compares the best order of each sort on the structure and k-points of the search's rougher runs, and so leaves out what each gains by relaxing. An order that alternates from cell to cell is no altermagnet. For each of the 5 distinct ways to double the cell, the one that is most like this order was also run, with no atom moved from this order's own relaxed structure. The lowest of those, which alternates across the (110) planes, lies 1.6 meV per Re higher. The energy that is given for the best other order counts the lowest of the doubled cells too.", "The splittings leave out spin–orbit coupling, and are between each band and the same band of the other spin at its k-point. The largest splitting found in the top 1 eV of the filled states is 0.085 eV, between −0.17 and −0.08 eV from the valence top, at a point near k = (0, 0.57, 0.25). Bands are paired in order of energy, which understates a splitting where they cross. Here k is in the reciprocal axes of the conventional cell. Spin–orbit coupling can quench or turn the moments of Re, so the real order is unsure.", "The remaining notes are on the crystal's structure and ground state.", "Without a U, the gap in r²SCAN of a compound with moments on an open d shell can be several times too narrow."]}, "run_times": {"this_property": ["r²SCAN single point, 6 runs (spin-polarised): from 24 s (22 atoms, 64 k-points) to 68 s (44 atoms, 32 k-points) on 16 vCPUs (AMD EPYC), summing to 4.4 min."]}}